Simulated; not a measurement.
{"formula": "La3GaCrS7", "space_group": "P6_3", "property": "refractive index and optical absorption", "method": {"name": "r²SCAN by independent particles, moved to HSE06's gap, without excitons, local fields, phonons or spin–orbit coupling", "program": "dft"}, "notes": ["Optical spectrum by independent particles, in the DFT code with r²SCAN, without excitons, local fields, phonons or spin–orbit coupling. Every transition is moved up by 1.35 eV, which makes the least direct gap 1.71 eV, as in HSE06. That is also its band gap.", "HSE06 can open a false gap in a magnetic chalcogenide, pnictide or intermetallic compound of V, Cr, Fe, Co or Ni that is really a metal, or make a real gap far too wide: in one of our tests three times the measured one.", "The remaining notes are on the crystal's structure and ground state.", "r²SCAN can choose the wrong magnetic order, or give one to a crystal that really has none."], "caution": "Some of these results are doubtful; see the notes after them.", "values": {"refractive_index_at_589_nm": null, "onset_of_direct_absorption_at_1_per_μm_eV": null}, "structure": {"cell": {"a": 10.251, "c": 6.046}, "sites": [["La", "6c", 0.1391, 0.3739, 0], ["Ga", "2b", "1/3", "2/3", 0.4188], ["Cr", "2a", 0, 0, 0.2884], ["S", "2b", "1/3", "2/3", 0.7878], ["S", "6c", 0.0858, 0.228, 0.539], ["S", "6c", 0.1, 0.5825, 0.2719]], "relaxed_in": "r²SCAN", "starting_structure": "a guess, made by putting other elements into another crystal's structure, and relaxing or resizing it with learned potentials"}, "ground_state": {"method": "r²SCAN", "program": "dft", "energy_above_hull_meV_per_atom": 0, "magnetic_order": "antiferromagnetic"}, "notes_on_the_results": {"notes": ["The DFT code lacked the memory to interpolate this spectrum, and summed it over its coarse mesh of k-points alone, so its values can be far off.", "The DFT code lacked the memory to interpolate between k-points, and summed over this coarse mesh's own, so these values can be far off. So none of the figures in these notes is given as a value.", "The transition across r²SCAN's least direct gap is weak: its Kane energy 2|p|²/m is 0.13 eV, as a mean over polarisations (0.00 across c and 0.40 along c). No transition at that point up to 3.0 eV higher has a mean Kane energy of 1 eV. But absorption is strong just above that gap, from transitions at other k-points, so this one doesn't describe the edge, which is given no Kane energy.", "Averaged over polarisations, absorption reaches 1 per μm (10⁴ cm⁻¹) at 1.71 eV, which is at the band gap of 1.71 eV, and 10 per μm at 1.71 eV. At 589 nm (2.10 eV) it is under 0.01 per μm.", "The polarisations' onsets lie close together: their spread, from where one reaches 1 per μm to where all do, is 0.03 eV.", "Up to 9 eV, the mean ε₂ has peaks of 7.3 at 1.8 eV, 1.9 at 2.7 eV and 9.0 at 7.5 eV.", "With the ions held, the mean permittivity is 6.86 in the static limit, for a long-wave index of 2.62 and a birefringence of 0.368. At 589 nm the mean refractive index is 2.23 (2.62 across c and 1.05 along c), with a birefringence of 1.579. That photon's energy lies above the direct gap, so the index there is the real part of a complex one, and can change fast with the wavelength. The mean index rises by 1.3833 from 656 to 486 nm, for an Abbe number of 0.9, which doesn't count, since the crystal absorbs at or near those wavelengths.", "Sunlight (AM1.5G) offers 22.2 mA/cm² above the band gap of 1.71 eV, of which a film 500 nm thick on a mirror, with no reflection at its front, absorbs 15.8. With only the radiative loss of a perfect absorber with that gap, the film's efficiency would be 20.4%.", "The shift exceeds the gap that it corrects, so the strength of the absorption near the edge is uncertain. In a magnet one shift for all transitions is crude, and those within an ion's own shell, which colour many such crystals, are missing. Its magnetic order, with its orbitals, has less symmetry than the given structure, and so adds to any difference between polarisations. Domains, or warmth, would average that part out. r²SCAN misplaces the f levels of La, so the transitions from or to them are unreliable.", "The remaining notes are on the crystal's structure and ground state.", "In its magnetic order, a distortion shifts atoms by up to 0.01 Å, which is averaged out in the structure that is given.", "Without a U, the gap in r²SCAN of a compound with moments on an open d shell can be several times too narrow."], "on_the_method": {"known_error": "Our tests don't cover a spectrum that fails its checks."}}, "run_times": {"this_property": ["HSE06 single point with band energies, 2 runs (48 atoms, 9 k-points, bands at 1 k-point, spin-polarised): 25 to 80 min each on 32 vCPUs (AMD EPYC).", "PBEsol+U single point, 5 runs (48 atoms, 3 k-points, spin-polarised): 45 s to 1.8 min each on 4 vCPUs (AMD EPYC), summing to 7.1 min.", "PBEsol+U single point, 4 runs (48 atoms, 3 k-points, spin-polarised): 75 s to 3.0 min each on 16 vCPUs (AMD EPYC), summing to 8.1 min.", "PBEsol+U search for the lowest filling of the orbitals (48 atoms, 3 k-points, spin-polarised, light settings): 12 min on 4 vCPUs (AMD EPYC).", "PBEsol+U single point (48 atoms, 3 k-points, spin-polarised): 41 s on 4 vCPUs (AMD EPYC).", "r²SCAN single point with independent-particle optics, 2 runs (48 atoms, 144 k-points, spin-polarised): 17 min (1 k-point for the optics, 223 empty bands) and 40 min (367 empty bands) on 16 vCPUs.", "Together these used 74 vCPU-hours."]}}